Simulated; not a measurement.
{"defect": "F in place of O", "place": "1.8 Å from the electrode's outer plane at interface 1", "stack": "amorphous Al₂O₃ between W(110) electrodes with 6.2 more O per nm²", "series": ["F in place of O, in a stack of amorphous Al₂O₃ between W(110) electrodes with 6.2 more O per nm², by its depth", "Impurities in place of O at interface 1, in a stack of amorphous Al₂O₃ between W(110) electrodes with 6.2 more O per nm², by the element", "F in place of O at the interface, for amorphous Al₂O₃ between electrodes, by the electrode"], "model": "The clean cell has 259 atoms and an area of 114 Å², with sides of 10.4 and 11.0 Å. It repeats the electrode and the oxide with no vacuum, so it's a shorted capacitor with two interfaces, whose outer planes of metal are 19.1 Å apart. The electrode is 5 atomic planes of bcc W(110). It has r²SCAN's lattice. The oxide has 7 O atoms beyond its formula for each interface. So thin a glass lies partly in layers along the electrodes. The learned potential PET-MAD melted the oxide and cooled it over 19 ps to its bulk's density, with springs that kept the electrode whole and the layers from mixing. r²SCAN took the lowest of 3 such stacks, tried 14 local disturbances on it (none of the last round lowered it by over 0.06 eV), and relaxed its atoms and period. It is one model, and a real interface has many structures. A barrier comes from a straight line through the oxide's inner potentials, extended towards the metal, though in a glass they can bend. ", "method": "Plane-wave PAW DFT, with waves that fade out about a cutoff of 510 eV and end at 561, a shifted 2×2×1 k-mesh and 0.2 eV of Gaussian smearing, extrapolated to none. The meta-GGA r²SCAN relaxed all the atoms. The screened hybrid HSE06, the meta-GGA LAK and the GGA PBEsol are single points on its structures. Each functional's last run had a search for lower electronic states, and a free spin unless a note says otherwise. A hybrid gives the oxide the widest gap of these, and is the least suited to the metal. The learned potential PET-MAD relaxed 27 starts at this site. r²SCAN relaxed 3 of the resulting forms. Before r²SCAN's lowest form was chosen, another learned potential relaxed 64 distortions of the best so far, and r²SCAN relaxed 1 of the new forms that it gave. The lattice is the clean stack's. Every formation energy includes r²SCAN's step to a 4×4×1 mesh, which is +0.01 eV. The oxide's band edges are its bulk's in the same functional, lined up by the potential at its inner atoms. A glass's lie in the tails of its bands. The cell is neutral, so any charge on the defect comes from the electrodes, whose Fermi level sets it. Every value is for this cell's 8.8 × 10¹³ defects per cm², with no correction to a lone defect. Inside the oxide that density favours smaller charges, lowers a positive defect's levels and raises a negative one's. No value has vibrations or temperature.", "known_errors": "Against 10 measured barriers for electrons, in stacks with stoichiometric interfaces, HSE06 was 1.34 eV off on average (42% of their size), mostly too low. That failed our check, as it did no better between like cases than predicting no change. Against 8 measured barriers for electrons, in stacks with oxidised interfaces, HSE06 was 0.80 eV off on average (25% of their size), mostly too low. That failed our check, as it did no better between like cases than predicting no change. A defect's shift of the barrier had the measured sign in 9 of 9 cases in HSE06, as a median over sites, though 7 of those medians were under 0.1 eV. No formation energy or size of a shift was checked. Where this model's barriers differ from a real gate's, a defect inside the oxide can take another charge there, and its energy differs by about its charge times that. In r²SCAN, doubling the cell's area (at one k-point) lowered the formation energies of charged defects inside the oxide by 0.07 to 0.21 eV in HfO₂ (four cases, averaging 3.5% of their mean size) and by 0.4 to 0.5 eV in SiO₂ (three, 23%). It moved two in amorphous Al₂O₃ by −0.1 and +0.7 eV, the second of which had rebuilt the small cell's glass, and two at an interface by up to 0.06 eV. A harder search, from other random starts, agreed within 0.02 eV in 22 of 23 sampled cases, and lowered one O vacancy in a glass by 1.4 eV (23%). Both used only PET-MAD. Further starts from another learned potential lowered 5 of 50 cases by over 0.1 eV, by a median of 0.4 eV (19%) and up to 4.8, and the method says whether this case had those. No search annealed, so a lower form can still be missed, above all in a glass.", "notes": ["In HSE06 and LAK the program warned that some Bader basins are unstable, as they can be in a metal, so those atoms' charges are less sure."], "conventions": "A formation energy exchanges atoms with F₂ molecules and O₂ molecules. Edges and peaks count from the Fermi level, and the near atoms' places from the defect, with z rising through the oxide from interface 1 to 2. The barrier runs from the Fermi level to the oxide's conduction edge. The bands' shift fades towards a far electrode because the two are shorted. The barrier's shift follows that of the bands back to the nearer interface, and a positive one raises the electrode's effective work function. A peak is one in the density of Kohn–Sham states on the oxide's atoms near the defect, between −5 and +2.8 eV, and isn't a charge transition level. An orbital of both spins that lay wholly on those atoms would count as two states.", "the_site_in_the_clean_stack_in_r²SCAN": [{"atom": "O244", "bonds_angstrom": ["Al 1.79", "W 2.12", "W 2.12", "W 2.22"], "bader_charge": -1.43}], "electron_barrier_of_the_clean_interface_eV": {"HSE06": 1.41, "LAK": 1.11, "r²SCAN": 1.11, "PBEsol": 0.68}, "agreement_of_the_functionals": {"formation_energy": "the same sign in all, with a spread of 0.26 eV, or 65% of its mean size", "shift_of_the_barrier": "the same sign in all, with a spread of 0.04 eV, or 16% of its mean size"}, "relaxed_structure": {"r²SCAN": {"bonds_angstrom": {"F260": {"Al141": 1.81, "W72": 2.06}}, "new_bonds_between_host_atoms_angstrom": {"W79–O246": 2.16, "Al141–O246": 1.91}, "broken_bonds_angstrom": {"W69–O220": 2.97, "W74–O246": 3.24}, "largest_move_of_a_host_atom_angstrom": {"within 5 Å": 1.69, "beyond": 0.66}, "near_atoms_angstrom": {"F260": [0.0, 0.0, 0.0], "Al141": [1.3, 0.26, 1.24], "W72": [0.29, -0.33, -2.01], "O121": [0.94, -1.41, 1.65], "O99": [0.19, 1.61, 1.72], "Al153": [-1.49, 1.52, 1.23], "O225": [-1.64, 2.0, -0.46], "O226": [-2.23, -0.05, 1.54], "O246": [2.72, 0.22, -0.03], "O248": [-0.67, -2.67, -0.24], "Al167": [-0.52, -2.45, 1.55], "W73": [-2.31, 0.4, -1.9], "W68": [0.08, 2.49, -1.81], "O251": [1.58, 2.89, -0.23], "Al219": [-3.19, -0.94, 0.33], "W76": [0.52, -2.94, -1.77], "W79": [2.85, -0.98, -1.82]}}}, "other_minima_without_the_electronic_search": {"r²SCAN": [{"eV_higher": 0.8, "bonded_to": "one Al and one W"}]}, "electrons": {"HSE06": {"oxide_edges_nearest_the_defect_in_the_clean_stack_eV": {"valence": -4.03, "conduction": 1.41}, "those_edges_as_the_layer_of_defects_shifts_them_eV": {"valence": -3.79, "conduction": 1.64}, "peaks_that_it_adds_in_that_gap": "none found", "bader_electrons_gained_by_the_electrode": 0.46, "bader_charges": {"F260": -0.87, "Al141": 2.58, "W72": 0.34}, "their_changes_from_the_clean_stack": {"Al141": 0.02, "W72": 0.04}, "spin_on_the_near_atoms_muB": 0.0, "shift_of_the_oxide's_bands_eV_by_distance_from_that_interface": {"4 Å": 0.23, "7 Å": 0.19, "10 Å": 0.13, "13 Å": 0.1, "15 Å": 0.05}}, "LAK": {"oxide_edges_nearest_the_defect_in_the_clean_stack_eV": {"valence": -3.38, "conduction": 1.11}, "those_edges_as_the_layer_of_defects_shifts_them_eV": {"valence": -3.14, "conduction": 1.34}, "peaks_that_it_adds_in_that_gap": "none found", "bader_electrons_gained_by_the_electrode": 0.51, "bader_charges": {"F260": -0.87, "Al141": 2.6, "W72": 0.34}, "their_changes_from_the_clean_stack": {"Al141": 0.02, "W72": 0.05}, "spin_on_the_near_atoms_muB": 0.0, "shift_of_the_oxide's_bands_eV_by_distance_from_that_interface": {"4 Å": 0.23, "7 Å": 0.19, "10 Å": 0.13, "13 Å": 0.09, "15 Å": 0.05}}, "r²SCAN": {"oxide_edges_nearest_the_defect_in_the_clean_stack_eV": {"valence": -3.26, "conduction": 1.11}, "those_edges_as_the_layer_of_defects_shifts_them_eV": {"valence": -3.04, "conduction": 1.33}, "peaks_that_it_adds_in_that_gap": "none found", "bader_electrons_gained_by_the_electrode": 0.47, "bader_charges": {"F260": -0.86, "Al141": 2.59, "W72": 0.32}, "their_changes_from_the_clean_stack": {"Al141": 0.02, "W72": 0.03}, "spin_on_the_near_atoms_muB": 0.0, "shift_of_the_oxide's_bands_eV_by_distance_from_that_interface": {"4 Å": 0.22, "7 Å": 0.18, "10 Å": 0.12, "13 Å": 0.09, "15 Å": 0.05}}, "PBEsol": {"oxide_edges_nearest_the_defect_in_the_clean_stack_eV": {"valence": -2.94, "conduction": 0.68}, "those_edges_as_the_layer_of_defects_shifts_them_eV": {"valence": -2.74, "conduction": 0.88}, "peaks_that_it_adds_in_that_gap": "none found", "bader_electrons_gained_by_the_electrode": 0.45, "bader_charges": {"F260": -0.84, "Al141": 2.54, "W72": 0.3}, "their_changes_from_the_clean_stack": {"Al141": 0.02, "W72": 0.02}, "spin_on_the_near_atoms_muB": 0.0, "shift_of_the_oxide's_bands_eV_by_distance_from_that_interface": {"4 Å": 0.2, "7 Å": 0.16, "10 Å": 0.11, "13 Å": 0.08, "15 Å": 0.04}}}, "run_times": ["search of the defect's forms with the learned potential PET-MAD (259 atoms): 428 s on 16 vCPUs (Intel Xeon).", "relaxation with r²SCAN, 6 runs (259 atoms): 66 to 428 s each on 16 vCPUs (AMD EPYC, Intel Xeon).", "single point with r²SCAN, 4 runs (259 atoms): 133 to 540 s each on 32 vCPUs (AMD EPYC, Intel Xeon).", "relaxations with a learned potential, and not DFT (259 atoms): 9 s on one shared H100.", "single point with HSE06, 2 runs (259 atoms): 115 to 167 s each on one H200.", "single point with LAK, 2 runs (259 atoms): 511 to 829 s each on 32 vCPUs (AMD EPYC).", "single point with PBEsol, 2 runs (259 atoms): 203 to 367 s each on 32 vCPUs (AMD EPYC)."]}